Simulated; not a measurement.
{"formula": "SrS", "space_group": "Fm-3m", "property": "surface energy and band edges", "of": {"face": "(1 1 0)", "termination": "half a plane of SrS, with SrS at 2.13 Å beneath it as cut"}, "method": {"name": "r²SCAN+rVV10 on a slab, with HSE06 for the band edges that are marked so", "program": "dft", "known_error": "In our tests on ten faces, ionisation energies were on average 0.4 eV off in HSE06 and 0.8 in r²SCAN, and up to 1.1 and 1.7 too low (MgO), and seven faces' affinities 0.3 and 0.4 eV off on average, and up to 0.9 and 1.2; the surface energy is untested."}, "notes": ["The cut leaves half of one plane on each side, and a face that ends in a whole plane can have very different values.", "The cut breaks 15.6 Sr–S (3.01 Å) bonds per nm², for the two new faces together.", "The slab is bare and stoichiometric. A learned potential (PET-OMat) chose its cut and starting positions, from which r²SCAN+rVV10 relaxed it, with its middle held. A reconstruction may have been missed.", "The remaining notes are on the crystal's structure and ground state.", "The gap in r²SCAN+rVV10 is typically 20 to 30% too narrow, by our tests."], "structure": {"cell": {"a": 6.016}, "sites": [["Sr", "4a", 0, 0, 0], ["S", "4b", 0.5, 0.5, 0.5]], "relaxed_in": "r²SCAN+rVV10", "starting_structure": "a measured one from the Crystallography Open Database", "slab": {"atoms": 40, "thickness_A": 21.3, "surface_cell": {"a": 6.02, "b": 8.51, "gamma": 90.0}}}, "values": {"surface_energy_J_per_m2": 0.86, "ionisation_energy_eV": 4.89, "electron_affinity_eV": 2.04, "ionisation_energy_hse06_eV": 5.23, "electron_affinity_hse06_eV": 1.78, "gap_at_face_eV": 2.85, "tensile_surface_stress_averaged_over_directions_N_per_m": 0.4, "outer_atoms_move_out_from_slab_middle_A": {"Sr": -0.19, "S": -0.08}}, "ground_state": {"method": "r²SCAN+rVV10", "program": "dft", "energy_above_hull_meV_per_atom": 0, "magnetic_order": "none"}, "notes_on_the_results": {"notes": ["Another cut of this face gives 1.05 J/m²."]}, "run_times": {"this_property": ["The learned potential PET-OMat, first guess at the structure, which DFT may not use (2 atoms): 9 s on 4 vCPUs (AMD EPYC).", "The learned potential PET-OMat, screening and relaxations of candidate slabs, 3 runs (at most 128 atoms): from 22 s (1 face) to 51 s (8 faces) on 16 vCPUs (AMD EPYC), summing to 2.0 min.", "r²SCAN+rVV10 relaxation in a fixed cell, 2 runs (16 k-points, cell with vacuum): 8 s (10 atoms, 3 steps) and 14 s (14 atoms, 2 steps) on 4 vCPUs (AMD EPYC).", "r²SCAN+rVV10 relaxation in a fixed cell, 8 runs (cell with vacuum): from 7 s (14 atoms, 12 k-points, 4 steps) to 44 s (64 atoms, 6 k-points, 4 steps) on 16 vCPUs (AMD EPYC), summing to 2.5 min.", "r²SCAN+rVV10 single point, 13 runs: from 4 s (2 atoms, 200 k-points) to 40 s (28 atoms, 4 k-points, cell with vacuum) on 4 vCPUs (AMD EPYC), summing to 2.9 min.", "r²SCAN+rVV10 single point, 7 runs (cell with vacuum): from 10 s (24 atoms, 16 k-points) to 45 s (64 atoms, 8 k-points) on 16 vCPUs (AMD EPYC), summing to 2.4 min.", "r²SCAN+rVV10 single point with band energies, 5 runs (cell with vacuum): from 10 s (14 atoms, 25 k-points, bands at 23 k-points) to 94 s (64 atoms, 8 k-points, bands at 14 k-points) on 16 vCPUs (AMD EPYC), summing to 3.1 min.", "r²SCAN+rVV10 single point with band energies, 2 runs (2 atoms, bands at 1 k-point): 5 s (6×6×6 k-mesh) and 5 s (5×5×5 k-mesh) on 4 vCPUs (AMD EPYC).", "HSE06 single point (2 atoms, 6×6×6 k-mesh): 4 s on 16 vCPUs (AMD EPYC).", "HSE06 single point, 5 runs (cell with vacuum): from 19 s (10 atoms, 9 k-points) to 18 min (48 atoms, 2 k-points) on 16 vCPUs (AMD EPYC), summing to 27 min.", "Together these used 10 vCPU-hours.", "These runs were for 5 cuts of its faces together."]}}